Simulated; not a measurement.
{"formula": "Ca2PdSi", "space_group": "P2_1/m", "property": "Bader charges", "method": {"name": "r²SCAN, with Bader's analysis of the density", "program": "our DFT code", "known_error": "In our tests on over 100 crystals, our DFT code's and VASP's mean charges of an element differed by 0.01 e in the median, and by about 0.3 e at most, in perchlorates, where our DFT code's match a calculation with all the electrons."}, "notes": ["A Bader charge is not an oxidation state: in a salt it's usually smaller, and in an alloy it also counts how the atoms share the space.", "Our own script averages the atoms' charges, and gives any maximum of the density on a bond between two like atoms of a non-metal or metalloid to those atoms.", "Electrons between the atoms, as in an electride, count as an atom's unless the density has a maximum there."], "values": {"mean_charges_e": {"Ca": 1.36, "Pd": -1.53, "Si": -1.19}, "mean_basin_volumes_Å3": {"Ca": 15.7, "Pd": 33.6, "Si": 33.8}}, "structure": {"cell": {"a": 5.417, "b": 4.467, "c": 8.322, "beta": 101.33}, "sites": [["Ca", "2e", 0.2177, 0.25, 0.4205], ["Ca", "2e", 0.7174, 0.25, 0.9336], ["Pd", "2e", 0.6803, 0.25, 0.2743], ["Si", "2e", 0.1791, 0.25, 0.7713]], "relaxed_in": "r²SCAN", "starting_structure": "a calculated one from the Alexandria database"}, "ground_state": {"method": "r²SCAN", "program": "our DFT code", "energy_above_hull_meV_per_atom": 51, "magnetic_order": "none"}, "run_times": {"this_property": ["Our DFT code, r²SCAN single point with Bader charges (8 atoms, 432 k-points): 9 s on 16 vCPUs (AMD EPYC)."]}}